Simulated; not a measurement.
{"material": "Nb₃Pb on diamond(001)", "family": "contacts to diamond", "design": {"semiconductor": "diamond", "face": "(001)", "contact": "Nb3Pb", "termination": null}, "name": "Nb₃Pb on diamond(001)", "semiconductor": "diamond", "semiconductor_face": "(001)", "contact": "Nb3Pb", "contact_structure": "relaxed from COD 1523834", "contact_space_group": "Pm-3n", "spin": "none, so any magnetic order is left out", "terminating_element": null, "segregated_element": null, "method": "Periodic cells of alternating semiconductor and contact, each with two interfaces and its own orientation of the contact, which takes the strain. The learned potential PET-MAD chose each cell's endings and arrangement. Our DFT code then relaxed all but the semiconductor's middle in r²SCAN (PAW, 480 eV). A barrier joins r²SCAN's Fermi level to the bulk's HSE06 band edges through the electrostatic potential in that middle, with spin–orbit coupling in the valence edge. It and the interface energy are means of the cell's two interfaces. The interface energy is against the bulk semiconductor and the strained contact, whose strain energy is the learned potential's, at the chemical potentials given, which are in the middle of any range that is left free, and against the pure element for any added atoms. That with no reservoir has each cell at the potentials that favour it least, of those that the two crystals allow. A relaxation has settled once its forces are under 0.12 eV/Å and the next step promises under 0.03 eV, or once they are under 0.35 eV/Å and two steps have gained under 0.03 eV.", "check_against_measurements": {"summary": "This method failed its comparison with measurements on such contacts. Against published hole barriers of 38 contacts on bare or terminated diamond, it was 0.62 eV off (root mean square), and 0.31 eV too high on average. The difference between two contacts or terminations was 0.66 eV off, which ties with the 0.67 eV of predicting none. Compounds and interface energies are unchecked. That comparison came before terminated faces were made to keep their order, and a rerun of most of those cases was no better. The calculated gap is 5.30 eV, against a measured 5.47 (as quoted by Baumann and Nemanich, Journal of Applied Physics 83, 2072, 1998). So these values are this method's, and aren't known to be a real contact's.", "properties": {}}, "notes": ["every interface is clean and at 0 K; the search lets the outer 3 to 4 Å of each crystal mix, which for a reactive metal can take up most or all of the contact, as that may be only 11 Å thick", "the search is short and can miss the lowest arrangement, and the barriers have no image lowering or band bending", "the k-mesh is shifted to leave out the zone's centre, so states at a band's very edge aren't sampled; a negative barrier means that the Fermi level lies in the band, and its size is rough", "VASP supplied the band edges' small steps from the k-mesh to the true extrema, and the spin–orbit shift"], "electron_barrier_eV": 4.06, "hole_barrier_eV": 1.23, "hse06_band_gap_eV": 5.3, "interface_energy_J_per_m2": 3.63, "interface_energy_with_no_reservoir_J_per_m2": 3.63, "values_are": "means over the cells", "cells_without_a_result": 0, "barrier_standard_error_eV": 0.16, "barrier_standard_error_is": "from these cells' scatter", "chemical_potentials_against_the_elements_eV": {"C": 0.0, "Nb": 0.03, "Pb": 0.03}, "cells": [{"contact_face": "(110)", "contact_strains_percent": [-0.2, -5.9], "area_angstrom2": 38.0, "formula": "C134Nb24Pb6", "electron_barrier_eV": 3.9, "hole_barrier_eV": 1.39, "interface_energy_J_per_m2": 3.32, "k_mesh": [6, 4, 1], "largest_force_eV_per_angstrom": 0.303, "relaxation_settled": true, "thickest_mixed_layer_angstrom": 0.3, "contact_atoms": 30, "contact_atoms_over_3.6_angstrom_from_the_semiconductors": 15, "structure_from_the_learned_potential": {"lattice_angstrom": [[5.035, 0.0, 0.0], [0.0, 7.553, 0.0], [-1.256, 3.781, 34.899]], "species": ["Pb", "Pb", "Nb", "Nb", "Nb", "Nb", "C", "Nb", "Nb", "C", "C", "C", "C", "C", "C", "C", "C", "C", "C", "C", "C", "C", "C", "C", "C", "C", "C", "C", "C", "C", "C", "C", "C", "C", "C", "C", "C", "C", "C", "C", "C", "C", "C", "C", "C", "C", "C", "C", "C", "C", "C", "C", "C", "C", "C", "C", "C", "C", "C", "C", "C", "C", "C", "C", "C", "C", "C", "C", "C", "C", "C", "C", "C", "C", "C", "C", "C", "C", "C", "C", "C", "C", "C", "C", "C", "C", "C", "C", "C", "C", "C", "C", "C", "C", "C", "C", "C", "C", "C", "C", "C", "C", "C", "C", "C", "C", "C", "C", "C", "C", "C", "C", "C", "C", "C", "C", "C", "C", "C", "C", "C", "C", "C", "C", "C", "C", "C", "C", "C", "C", "C", "C", "C", "C", "C", "C", "C", "C", "C", "C", "C", "Nb", "Nb", "C", "Nb", "Nb", "Nb", "Nb", "Pb", "Pb", "Nb", "Nb", "Nb", "Nb", "Nb", "Nb", "Pb", "Pb", "Nb", "Nb", "Nb", "Nb", "Nb", "Nb"], "cartesian_positions_angstrom": [[3.768, 5.7, -14.019], [1.278, 1.851, -14.008], [1.249, 4.636, -12.92], [3.798, 2.907, -12.917], [2.526, 7.558, -11.92], [5.044, 7.544, -11.88], [0.017, 3.823, -11.245], [3.429, 5.133, -11.1], [1.546, 2.398, -11.078], [5.039, 3.767, -9.816], [2.52, 3.772, -9.758], [5.03, 6.738, -9.74], [5.051, 0.83, -9.737], [2.512, 6.738, -9.72], [2.534, 0.808, -9.715], [3.781, 3.722, -8.944], [1.26, 3.816, -8.942], [1.252, 6.401, -8.917], [3.795, 1.146, -8.913], [3.784, 6.39, -8.889], [1.262, 1.162, -8.883], [1.258, 5.084, -8.058], [3.782, 2.46, -8.055], [3.794, 5.054, -8.04], [1.255, 2.495, -8.03], [3.789, 7.546, -7.896], [1.26, 7.551, -7.898], [5.042, 5.052, -7.136], [2.523, 2.499, -7.144], [5.037, 2.493, -7.14], [2.523, 5.051, -7.152], [2.522, -0.004, -7.049], [5.042, 7.553, -7.043], [2.522, 3.776, -6.262], [5.036, 3.772, -6.257], [5.04, 1.265, -6.198], [5.037, 6.286, -6.2], [2.526, 6.283, -6.203], [2.515, 1.265, -6.203], [1.262, 3.775, -5.359], [3.779, 3.776, -5.358], [1.264, 6.28, -5.322], [3.777, 1.27, -5.326], [1.261, 1.266, -5.321], [3.78, 6.282, -5.317], [1.254, 5.027, -4.448], [3.782, 5.026, -4.445], [3.776, 2.521, -4.449], [1.263, 7.551, -4.444], [1.259, 2.52, -4.452], [3.773, 0.002, -4.443], [2.518, 0.0, -3.561], [2.518, 2.518, -3.561], [2.518, 5.036, -3.561], [0.0, 0.0, -3.561], [0.0, 2.518, -3.561], [0.0, 5.036, -3.561], [2.518, 1.259, -2.67], [2.518, 3.777, -2.67], [2.518, 6.294, -2.67], [0.0, 1.259, -2.67], [0.0, 3.777, -2.67], [5.036, 6.294, -2.67], [3.777, 6.294, -1.78], [3.777, 1.259, -1.78], [3.777, 3.777, -1.78], [1.259, 6.294, -1.78], [1.259, 1.259, -1.78], [1.259, 3.777, -1.78], [3.777, 7.553, -0.89], [3.777, 2.518, -0.89], [3.777, 5.036, -0.89], [1.259, 7.553, -0.89], [1.259, 2.518, -0.89], [1.259, 5.036, -0.89], [0.0, 5.036, 0.0], [0.0, 0.0, 0.0], [0.0, 2.518, 0.0], [2.518, 5.036, 0.0], [2.518, 0.0, 0.0], [2.518, 2.518, 0.0], [0.0, 6.294, 0.89], [0.0, 1.259, 0.89], [0.0, 3.777, 0.89], [2.518, 6.294, 0.89], [2.518, 1.259, 0.89], [2.518, 3.777, 0.89], [1.259, 3.777, 1.78], [1.259, 6.294, 1.78], [1.259, 1.259, 1.78], [3.777, 3.777, 1.78], [3.777, 6.294, 1.78], [3.777, 1.259, 1.78], [1.259, 5.036, 2.67], [1.259, 7.553, 2.67], [1.259, 2.518, 2.67], [3.777, 5.036, 2.67], [3.777, 7.553, 2.67], [3.777, 2.518, 2.67], [2.518, 2.518, 3.561], [2.518, 5.036, 3.561], [2.518, 0.0, 3.561], [5.036, 2.518, 3.561], [5.036, 5.036, 3.561], [5.036, 0.0, 3.561], [2.515, 1.271, 4.44], [5.025, 6.284, 4.438], [2.519, 6.284, 4.437], [-0.001, 1.27, 4.438], [2.513, 3.773, 4.47], [5.04, 3.777, 4.467], [1.255, 6.286, 5.312], [1.255, 1.266, 5.318], [3.776, 1.274, 5.319], [3.774, 6.285, 5.325], [1.259, 3.775, 5.374], [3.774, 3.771, 5.368], [1.259, -0.002, 6.162], [3.777, 0.006, 6.162], [1.257, 5.056, 6.246], [1.254, 2.495, 6.26], [3.778, 5.045, 6.256], [3.775, 2.502, 6.265], [2.517, -0.002, 7.014], [5.036, 0.009, 7.018], [0.013, 5.06, 7.142], [2.509, 2.501, 7.162], [2.508, 5.086, 7.154], [-0.0, 2.464, 7.17], [5.033, 6.387, 7.998], [2.516, 1.159, 8.003], [2.505, 6.391, 8.022], [0.011, 1.159, 8.037], [0.007, 3.742, 8.044], [2.527, 3.839, 8.056], [3.787, 0.814, 8.832], [3.758, 6.749, 8.831], [1.248, 6.731, 8.845], [1.269, 0.814, 8.861], [3.792, 3.797, 8.867], [1.259, 3.795, 8.925], [4.855, 5.197, 10.154], [2.951, 2.462, 10.225], [1.236, 3.643, 10.356], [1.252, 0.047, 11.001], [3.772, 7.541, 11.041], [2.506, 4.654, 12.022], [0.031, 2.933, 12.045], [5.028, 5.699, 13.113], [2.547, 1.853, 13.138], [2.513, 6.605, 14.127], [0.026, 0.929, 14.14], [3.787, 3.782, 15.056], [1.268, 3.782, 15.038], [2.529, 0.919, 15.991], [0.009, 6.635, 15.985], [2.528, 5.667, 17.005], [0.009, 1.889, 17.006], [2.525, 2.861, 18.023], [0.012, 4.698, 18.028], [3.788, 7.554, 18.976], [1.27, 7.553, 18.96], [2.538, 4.724, 19.88], [-0.005, 2.846, 19.875]]}, "structure_relaxed_in_r2scan": {"lattice_angstrom": [[5.035, 0.0, 0.0], [0.0, 7.553, 0.0], [-1.269, 3.736, 34.833]], "species": ["Pb", "Pb", "Nb", "Nb", "Nb", "Nb", "C", "Nb", "Nb", "C", "C", "C", "C", "C", "C", "C", "C", "C", "C", "C", "C", "C", "C", "C", "C", "C", "C", "C", "C", "C", "C", "C", "C", "C", "C", "C", "C", "C", "C", "C", "C", "C", "C", "C", "C", "C", "C", "C", "C", "C", "C", "C", "C", "C", "C", "C", "C", "C", "C", "C", "C", "C", "C", "C", "C", "C", "C", "C", "C", "C", "C", "C", "C", "C", "C", "C", "C", "C", "C", "C", "C", "C", "C", "C", "C", "C", "C", "C", "C", "C", "C", "C", "C", "C", "C", "C", "C", "C", "C", "C", "C", "C", "C", "C", "C", "C", "C", "C", "C", "C", "C", "C", "C", "C", "C", "C", "C", "C", "C", "C", "C", "C", "C", "C", "C", "C", "C", "C", "C", "C", "C", "C", "C", "C", "C", "C", "C", "C", "C", "C", "C", "Nb", "Nb", "C", "Nb", "Nb", "Nb", "Nb", "Pb", "Pb", "Nb", "Nb", "Nb", "Nb", "Nb", "Nb", "Pb", "Pb", "Nb", "Nb", "Nb", "Nb", "Nb", "Nb"], "cartesian_positions_angstrom": [[3.786, 5.7, -13.983], [1.261, 1.885, -13.969], [1.281, 4.646, -12.886], [3.77, 2.921, -12.857], [2.53, 7.581, -11.951], [5.051, 7.558, -11.943], [0.015, 3.855, -11.293], [3.488, 5.21, -11.046], [1.43, 2.344, -10.99], [5.039, 3.768, -9.846], [2.52, 3.785, -9.802], [5.016, 6.734, -9.746], [5.047, 0.827, -9.74], [2.5, 6.759, -9.72], [2.535, 0.798, -9.721], [3.777, 3.73, -8.972], [1.262, 3.817, -8.967], [1.246, 6.394, -8.915], [3.786, 1.164, -8.911], [3.779, 6.4, -8.879], [1.256, 1.154, -8.876], [1.257, 5.086, -8.067], [3.777, 2.471, -8.061], [3.79, 5.055, -8.057], [1.248, 2.496, -8.052], [3.781, 7.567, -7.9], [1.254, 7.543, -7.901], [5.04, 5.045, -7.153], [2.515, 2.499, -7.158], [5.032, 2.503, -7.15], [2.52, 5.052, -7.162], [2.517, -0.002, -7.057], [5.036, 7.555, -7.048], [2.521, 3.777, -6.27], [5.037, 3.774, -6.255], [5.035, 1.272, -6.206], [5.04, 6.279, -6.214], [2.525, 6.281, -6.214], [2.515, 1.267, -6.211], [1.266, 3.775, -5.36], [3.774, 3.78, -5.358], [1.262, 6.277, -5.336], [3.776, 1.271, -5.328], [1.259, 1.269, -5.327], [3.783, 6.282, -5.335], [1.26, 5.03, -4.452], [3.776, 5.036, -4.451], [3.775, 2.525, -4.451], [1.26, 7.547, -4.449], [1.26, 2.522, -4.45], [3.776, -0.005, -4.448], [2.518, 0.0, -3.561], [2.518, 2.518, -3.561], [2.518, 5.036, -3.561], [0.0, 0.0, -3.561], [0.0, 2.518, -3.561], [0.0, 5.036, -3.561], [2.518, 1.259, -2.67], [2.518, 3.777, -2.67], [2.518, 6.294, -2.67], [0.0, 1.259, -2.67], [0.0, 3.777, -2.67], [5.036, 6.294, -2.67], [3.777, 6.294, -1.78], [3.777, 1.259, -1.78], [3.777, 3.777, -1.78], [1.259, 6.294, -1.78], [1.259, 1.259, -1.78], [1.259, 3.777, -1.78], [3.777, 7.553, -0.89], [3.777, 2.518, -0.89], [3.777, 5.036, -0.89], [1.259, 7.553, -0.89], [1.259, 2.518, -0.89], [1.259, 5.036, -0.89], [0.0, 5.036, 0.0], [0.0, 0.0, 0.0], [0.0, 2.518, 0.0], [2.518, 5.036, 0.0], [2.518, 0.0, 0.0], [2.518, 2.518, 0.0], [0.0, 6.294, 0.89], [0.0, 1.259, 0.89], [0.0, 3.777, 0.89], [2.518, 6.294, 0.89], [2.518, 1.259, 0.89], [2.518, 3.777, 0.89], [1.259, 3.777, 1.78], [1.259, 6.294, 1.78], [1.259, 1.259, 1.78], [3.777, 3.777, 1.78], [3.777, 6.294, 1.78], [3.777, 1.259, 1.78], [1.259, 5.036, 2.67], [1.259, 7.553, 2.67], [1.259, 2.518, 2.67], [3.777, 5.036, 2.67], [3.777, 7.553, 2.67], [3.777, 2.518, 2.67], [2.518, 2.518, 3.561], [2.518, 5.036, 3.561], [2.518, 0.0, 3.561], [5.036, 2.518, 3.561], [5.036, 5.036, 3.561], [5.036, 0.0, 3.561], [2.523, 1.269, 4.441], [5.036, 6.285, 4.44], [2.519, 6.282, 4.442], [-0.002, 1.272, 4.443], [2.523, 3.778, 4.472], [5.037, 3.774, 4.473], [1.26, 6.284, 5.317], [1.261, 1.268, 5.317], [3.776, 1.268, 5.328], [3.78, 6.28, 5.324], [1.263, 3.776, 5.372], [3.779, 3.77, 5.378], [1.258, -0.001, 6.16], [3.775, -0.002, 6.167], [1.26, 5.052, 6.259], [1.259, 2.501, 6.263], [3.777, 5.044, 6.265], [3.771, 2.5, 6.28], [2.513, -0.007, 7.012], [5.04, 0.012, 7.009], [0.008, 5.058, 7.157], [2.5, 2.497, 7.173], [2.516, 5.083, 7.171], [0.006, 2.469, 7.176], [5.033, 6.402, 7.984], [2.513, 1.153, 7.998], [2.507, 6.392, 8.021], [0.011, 1.158, 8.029], [-0.007, 3.75, 8.066], [2.513, 3.826, 8.08], [3.788, 0.803, 8.832], [3.761, 6.752, 8.833], [1.245, 6.732, 8.842], [1.279, 0.813, 8.859], [3.772, 3.761, 8.898], [1.25, 3.794, 8.95], [4.898, 5.184, 10.095], [2.898, 2.377, 10.213], [1.225, 3.596, 10.383], [1.245, -0.01, 11.043], [3.764, 7.502, 11.056], [2.524, 4.64, 11.964], [0.005, 2.911, 12.036], [5.039, 5.667, 13.083], [2.528, 1.836, 13.111], [2.518, 6.561, 14.107], [0.01, 0.905, 14.13], [3.78, 3.759, 15.022], [1.258, 3.744, 15.002], [2.52, 0.882, 15.927], [-0.004, 6.612, 15.924], [2.516, 5.639, 16.981], [-0.002, 1.862, 16.982], [2.512, 2.84, 18.033], [0.001, 4.666, 18.034], [3.774, 7.529, 18.955], [1.256, 7.526, 18.933], [2.515, 4.706, 19.851], [-0.005, 2.814, 19.84]]}}, {"contact_face": "(100)", "contact_strains_percent": [-0.2, -0.2], "area_angstrom2": 57.1, "formula": "C178Nb32Pb10", "electron_barrier_eV": 4.22, "hole_barrier_eV": 1.07, "interface_energy_J_per_m2": 3.94, "k_mesh": [4, 4, 1], "largest_force_eV_per_angstrom": 0.346, "relaxation_settled": true, "thickest_mixed_layer_angstrom": 0.0, "contact_atoms": 42, "contact_atoms_over_3.6_angstrom_from_the_semiconductors": 26, "structure_from_the_learned_potential": {"lattice_angstrom": [[7.553, 0.0, 0.0], [0.0, 7.553, 0.0], [1.224, -0.099, 32.115]], "species": ["Nb", "Nb", "Pb", "Pb", "Nb", "Nb", "Nb", "Nb", "Nb", "Nb", "C", "C", "C", "C", "C", "C", "C", "C", "C", "C", "C", "C", "C", "C", "C", "C", "C", "C", "C", "C", "C", "C", "C", "C", "C", "C", "C", "C", "C", "C", "C", "C", "C", "C", "C", "C", "C", "C", "C", "C", "C", "C", "C", "C", "C", "C", "C", "C", "C", "C", "C", "C", "C", "C", "C", "C", "C", "C", "C", "C", "C", "C", "C", "C", "C", "C", "C", "C", "C", "C", "C", "C", "C", "C", "C", "C", "C", "C", "C", "C", "C", "C", "C", "C", "C", "C", "C", "C", "C", "C", "C", "C", "C", "C", "C", "C", "C", "C", "C", "C", "C", "C", "C", "C", "C", "C", "C", "C", "C", "C", "C", "C", "C", "C", "C", "C", "C", "C", "C", "C", "C", "C", "C", "C", "C", "C", "C", "C", "C", "C", "C", "C", "C", "C", "C", "C", "C", "C", "C", "C", "C", "C", "C", "C", "C", "C", "C", "C", "C", "C", "C", "C", "C", "C", "C", "C", "C", "C", "C", "C", "C", "C", "C", "C", "C", "C", "C", "C", "C", "C", "C", "C", "C", "C", "C", "C", "C", "C", "Nb", "Nb", "Nb", "Nb", "Nb", "Nb", "Pb", "Pb", "Nb", "Nb", "Nb", "Nb", "Pb", "Pb", "Nb", "Nb", "Nb", "Nb", "Pb", "Pb", "Nb", "Nb", "Nb", "Nb", "Nb", "Nb", "Nb", "Nb", "Pb", "Pb", "Nb", "Nb"], "cartesian_positions_angstrom": [[7.585, 0.049, -12.572], [3.804, 3.762, -12.443], [1.912, 5.682, -11.365], [5.674, 1.86, -11.155], [2.837, 1.084, -11.026], [1.061, 2.92, -10.85], [6.536, 4.722, -10.825], [4.711, 6.544, -10.796], [0.19, 7.543, -9.932], [3.767, 3.859, -9.657], [6.221, 6.267, -9.0], [6.127, 3.779, -8.948], [1.51, 3.772, -8.913], [6.392, 1.26, -8.902], [1.733, 1.275, -8.842], [3.357, 6.228, -8.828], [3.339, 1.268, -8.829], [1.709, 6.284, -8.788], [6.28, 2.517, -8.115], [6.266, 5.035, -8.093], [6.261, 7.541, -8.089], [1.331, 5.016, -8.048], [3.706, 7.536, -8.026], [1.353, 2.537, -8.033], [1.36, 7.538, -7.967], [3.73, 2.463, -7.966], [3.705, 5.087, -7.906], [0.013, 5.027, -7.191], [0.031, 2.517, -7.182], [5.005, 7.538, -7.17], [5.02, 2.493, -7.152], [5.01, 5.054, -7.136], [0.021, 7.541, -7.136], [2.54, 2.541, -7.048], [2.514, 5.005, -7.032], [2.54, 7.559, -7.023], [7.571, 3.773, -6.268], [5.026, 3.774, -6.253], [0.01, 1.258, -6.265], [7.56, 6.278, -6.264], [5.028, 6.293, -6.235], [5.04, 1.244, -6.256], [2.52, 3.769, -6.175], [2.522, 1.265, -6.171], [2.511, 6.288, -6.175], [6.299, 1.251, -5.364], [6.298, 3.771, -5.376], [6.298, 6.294, -5.364], [1.26, 3.774, -5.322], [1.251, 6.288, -5.328], [3.785, 3.768, -5.321], [3.794, 1.258, -5.325], [1.254, 1.254, -5.326], [3.776, 6.289, -5.317], [6.294, 5.031, -4.468], [6.295, 2.515, -4.468], [6.3, -0.006, -4.462], [1.247, 7.545, -4.442], [1.247, 2.512, -4.442], [1.248, 5.035, -4.438], [3.788, 2.513, -4.438], [3.788, 5.028, -4.44], [3.783, -0.003, -4.44], [0.0, 0.0, -3.561], [0.0, 2.518, -3.561], [0.0, 5.036, -3.561], [2.518, 0.0, -3.561], [2.518, 2.518, -3.561], [2.518, 5.036, -3.561], [5.036, 0.0, -3.561], [5.036, 2.518, -3.561], [5.036, 5.036, -3.561], [0.0, 1.259, -2.67], [0.0, 3.777, -2.67], [0.0, 6.294, -2.67], [2.518, 1.259, -2.67], [2.518, 3.777, -2.67], [2.518, 6.294, -2.67], [5.036, 1.259, -2.67], [5.036, 3.777, -2.67], [5.036, 6.294, -2.67], [1.259, 6.294, -1.78], [1.259, 1.259, -1.78], [1.259, 3.777, -1.78], [3.777, 6.294, -1.78], [3.777, 1.259, -1.78], [3.777, 3.777, -1.78], [6.294, 6.294, -1.78], [6.294, 1.259, -1.78], [6.294, 3.777, -1.78], [1.259, 7.553, -0.89], [1.259, 2.518, -0.89], [1.259, 5.036, -0.89], [3.777, 7.553, -0.89], [3.777, 2.518, -0.89], [3.777, 5.036, -0.89], [6.294, 7.553, -0.89], [6.294, 2.518, -0.89], [6.294, 5.036, -0.89], [2.518, 5.036, 0.0], [2.518, 0.0, 0.0], [2.518, 2.518, 0.0], [5.036, 5.036, 0.0], [5.036, 0.0, 0.0], [5.036, 2.518, 0.0], [7.553, 5.036, 0.0], [7.553, 0.0, 0.0], [7.553, 2.518, 0.0], [2.518, 6.294, 0.89], [2.518, 1.259, 0.89], [2.518, 3.777, 0.89], [5.036, 6.294, 0.89], [5.036, 1.259, 0.89], [5.036, 3.777, 0.89], [7.553, 6.294, 0.89], [7.553, 1.259, 0.89], [7.553, 3.777, 0.89], [3.777, 3.777, 1.78], [3.777, 6.294, 1.78], [3.777, 1.259, 1.78], [6.294, 3.777, 1.78], [6.294, 6.294, 1.78], [6.294, 1.259, 1.78], [1.259, 3.777, 1.78], [1.259, 6.294, 1.78], [1.259, 1.259, 1.78], [3.777, 5.036, 2.67], [3.777, 7.553, 2.67], [3.777, 2.518, 2.67], [6.294, 5.036, 2.67], [6.294, 7.553, 2.67], [6.294, 2.518, 2.67], [1.259, 5.036, 2.67], [1.259, 7.553, 2.67], [1.259, 2.518, 2.67], [5.036, 2.518, 3.561], [5.036, 5.036, 3.561], [5.036, 0.0, 3.561], [7.553, 2.518, 3.561], [7.553, 5.036, 3.561], [7.553, 0.0, 3.561], [2.518, 2.518, 3.561], [2.518, 5.036, 3.561], [2.518, 0.0, 3.561], [5.029, 3.776, 4.438], [0.008, 3.777, 4.447], [0.003, 1.26, 4.436], [5.03, 1.26, 4.437], [0.006, 6.293, 4.436], [5.031, 6.295, 4.439], [2.522, 1.254, 4.465], [2.503, 6.296, 4.462], [2.517, 3.778, 4.475], [6.293, 3.778, 5.284], [6.298, 6.285, 5.292], [6.3, 1.263, 5.286], [3.768, 6.307, 5.345], [3.78, 1.25, 5.349], [3.783, 3.782, 5.362], [1.253, 1.263, 5.361], [1.248, 6.294, 5.371], [1.256, 3.773, 5.385], [6.276, 7.549, 6.136], [6.279, 5.003, 6.16], [6.298, 2.548, 6.143], [1.238, 0.01, 6.242], [3.813, 2.497, 6.237], [3.792, 5.071, 6.253], [3.802, 7.555, 6.275], [1.232, 5.037, 6.289], [1.252, 2.509, 6.303], [5.11, 2.458, 7.02], [5.082, 5.093, 7.068], [7.456, 0.008, 7.078], [5.101, 0.01, 7.134], [7.465, 5.016, 7.143], [7.478, 2.536, 7.159], [2.548, 0.004, 7.196], [2.561, 2.512, 7.195], [2.536, 5.036, 7.222], [7.107, 1.263, 7.896], [5.471, 6.278, 7.943], [5.455, 1.314, 7.941], [7.075, 6.273, 7.954], [2.426, 6.289, 8.009], [7.31, 3.782, 8.024], [2.681, 3.771, 8.049], [2.585, 1.281, 8.105], [5.052, 3.707, 8.764], [1.072, 7.547, 9.044], [4.102, 0.99, 9.894], [2.276, 2.82, 9.92], [0.196, 4.622, 9.977], [5.972, 6.452, 10.146], [3.13, 5.681, 10.272], [6.895, 1.859, 10.474], [4.991, 3.766, 11.554], [1.211, 7.477, 11.684], [4.072, 6.545, 12.936], [0.323, 2.773, 13.026], [6.906, 5.57, 12.897], [3.147, 1.826, 12.792], [2.202, 4.66, 12.89], [5.955, 0.85, 13.025], [1.233, 7.506, 14.255], [5.01, 3.694, 14.23], [3.125, 5.59, 15.571], [6.894, 1.827, 15.659], [0.279, 4.662, 15.643], [4.056, 0.89, 15.599], [2.19, 2.755, 15.588], [5.966, 6.53, 15.632], [1.237, 7.472, 16.98], [5.012, 3.728, 16.999], [4.07, 6.58, 18.201], [0.271, 2.769, 18.336], [6.877, 5.598, 18.43], [3.118, 1.852, 18.335], [2.149, 4.653, 18.209], [5.954, 0.883, 18.299]]}, "structure_relaxed_in_r2scan": {"lattice_angstrom": [[7.553, 0.0, 0.0], [0.0, 7.553, 0.0], [1.379, -0.346, 32.09]], "species": ["Nb", "Nb", "Pb", "Pb", "Nb", "Nb", "Nb", "Nb", "Nb", "Nb", "C", "C", "C", "C", "C", "C", "C", "C", "C", "C", "C", "C", "C", "C", "C", "C", "C", "C", "C", "C", "C", "C", "C", "C", "C", "C", "C", "C", "C", "C", "C", "C", "C", "C", "C", "C", "C", "C", "C", "C", "C", "C", "C", "C", "C", "C", "C", "C", "C", "C", "C", "C", "C", "C", "C", "C", "C", "C", "C", "C", "C", "C", "C", "C", "C", "C", "C", "C", "C", "C", "C", "C", "C", "C", "C", "C", "C", "C", "C", "C", "C", "C", "C", "C", "C", "C", "C", "C", "C", "C", "C", "C", "C", "C", "C", "C", "C", "C", "C", "C", "C", "C", "C", "C", "C", "C", "C", "C", "C", "C", "C", "C", "C", "C", "C", "C", "C", "C", "C", "C", "C", "C", "C", "C", "C", "C", "C", "C", "C", "C", "C", "C", "C", "C", "C", "C", "C", "C", "C", "C", "C", "C", "C", "C", "C", "C", "C", "C", "C", "C", "C", "C", "C", "C", "C", "C", "C", "C", "C", "C", "C", "C", "C", "C", "C", "C", "C", "C", "C", "C", "C", "C", "C", "C", "C", "C", "C", "C", "Nb", "Nb", "Nb", "Nb", "Nb", "Nb", "Pb", "Pb", "Nb", "Nb", "Nb", "Nb", "Pb", "Pb", "Nb", "Nb", "Nb", "Nb", "Pb", "Pb", "Nb", "Nb", "Nb", "Nb", "Nb", "Nb", "Nb", "Nb", "Pb", "Pb", "Nb", "Nb"], "cartesian_positions_angstrom": [[7.548, 0.16, -12.57], [3.746, 3.887, -12.426], [1.813, 5.751, -11.314], [5.601, 1.874, -11.244], [2.706, 1.204, -11.097], [0.831, 3.019, -10.783], [6.386, 4.8, -10.89], [4.567, 6.658, -10.729], [0.05, 7.612, -9.943], [3.68, 3.69, -9.666], [6.22, 6.27, -8.988], [6.178, 3.799, -8.968], [1.516, 3.788, -8.887], [6.383, 1.295, -8.883], [1.707, 1.279, -8.84], [3.344, 6.247, -8.832], [3.294, 1.297, -8.861], [1.686, 6.289, -8.798], [6.272, 2.543, -8.104], [6.27, 5.041, -8.095], [6.28, 7.552, -8.065], [1.318, 5.027, -8.034], [3.71, 7.554, -8.036], [1.338, 2.547, -8.021], [1.361, 7.543, -7.977], [3.707, 2.46, -7.934], [3.694, 5.083, -7.946], [0.006, 5.044, -7.185], [0.021, 2.518, -7.18], [5.006, 7.552, -7.178], [5.012, 2.496, -7.156], [4.998, 5.049, -7.161], [0.019, 7.544, -7.145], [2.518, 2.548, -7.036], [2.512, 5.007, -7.039], [2.537, 7.56, -7.026], [7.553, 3.779, -6.279], [5.026, 3.776, -6.265], [0.008, 1.257, -6.264], [7.563, 6.292, -6.258], [5.028, 6.296, -6.254], [5.036, 1.253, -6.254], [2.508, 3.778, -6.165], [2.521, 1.271, -6.176], [2.518, 6.29, -6.177], [6.298, 1.251, -5.367], [6.292, 3.773, -5.372], [6.296, 6.297, -5.366], [1.237, 3.777, -5.329], [1.252, 6.295, -5.325], [3.787, 3.777, -5.328], [3.787, 1.262, -5.328], [1.252, 1.263, -5.332], [3.782, 6.296, -5.325], [6.293, 5.035, -4.47], [6.294, 2.513, -4.468], [6.298, -0.002, -4.464], [1.248, 7.558, -4.444], [1.248, 2.518, -4.444], [1.249, 5.035, -4.444], [3.787, 2.52, -4.442], [3.787, 5.036, -4.444], [3.786, 0.004, -4.442], [0.0, 0.0, -3.561], [0.0, 2.518, -3.561], [0.0, 5.036, -3.561], [2.518, 0.0, -3.561], [2.518, 2.518, -3.561], [2.518, 5.036, -3.561], [5.036, 0.0, -3.561], [5.036, 2.518, -3.561], [5.036, 5.036, -3.561], [0.0, 1.259, -2.67], [0.0, 3.777, -2.67], [0.0, 6.294, -2.67], [2.518, 1.259, -2.67], [2.518, 3.777, -2.67], [2.518, 6.294, -2.67], [5.036, 1.259, -2.67], [5.036, 3.777, -2.67], [5.036, 6.294, -2.67], [1.259, 6.294, -1.78], [1.259, 1.259, -1.78], [1.259, 3.777, -1.78], [3.777, 6.294, -1.78], [3.777, 1.259, -1.78], [3.777, 3.777, -1.78], [6.294, 6.294, -1.78], [6.294, 1.259, -1.78], [6.294, 3.777, -1.78], [1.259, 7.553, -0.89], [1.259, 2.518, -0.89], [1.259, 5.036, -0.89], [3.777, 7.553, -0.89], [3.777, 2.518, -0.89], [3.777, 5.036, -0.89], [6.294, 7.553, -0.89], [6.294, 2.518, -0.89], [6.294, 5.036, -0.89], [2.518, 5.036, 0.0], [2.518, 0.0, 0.0], [2.518, 2.518, 0.0], [5.036, 5.036, 0.0], [5.036, 0.0, 0.0], [5.036, 2.518, 0.0], [7.553, 5.036, 0.0], [7.553, 0.0, 0.0], [7.553, 2.518, 0.0], [2.518, 6.294, 0.89], [2.518, 1.259, 0.89], [2.518, 3.777, 0.89], [5.036, 6.294, 0.89], [5.036, 1.259, 0.89], [5.036, 3.777, 0.89], [7.553, 6.294, 0.89], [7.553, 1.259, 0.89], [7.553, 3.777, 0.89], [3.777, 3.777, 1.78], [3.777, 6.294, 1.78], [3.777, 1.259, 1.78], [6.294, 3.777, 1.78], [6.294, 6.294, 1.78], [6.294, 1.259, 1.78], [1.259, 3.777, 1.78], [1.259, 6.294, 1.78], [1.259, 1.259, 1.78], [3.777, 5.036, 2.67], [3.777, 7.553, 2.67], [3.777, 2.518, 2.67], [6.294, 5.036, 2.67], [6.294, 7.553, 2.67], [6.294, 2.518, 2.67], [1.259, 5.036, 2.67], [1.259, 7.553, 2.67], [1.259, 2.518, 2.67], [5.036, 2.518, 3.561], [5.036, 5.036, 3.561], [5.036, 0.0, 3.561], [7.553, 2.518, 3.561], [7.553, 5.036, 3.561], [7.553, 0.0, 3.561], [2.518, 2.518, 3.561], [2.518, 5.036, 3.561], [2.518, 0.0, 3.561], [5.03, 3.777, 4.438], [0.011, 3.775, 4.443], [0.002, 1.263, 4.442], [5.028, 1.26, 4.442], [0.003, 6.293, 4.438], [5.026, 6.295, 4.439], [2.519, 1.255, 4.468], [2.516, 6.3, 4.466], [2.52, 3.778, 4.475], [6.299, 3.775, 5.283], [6.292, 6.285, 5.284], [6.291, 1.266, 5.29], [3.774, 6.294, 5.361], [3.78, 1.26, 5.368], [3.788, 3.773, 5.365], [1.252, 1.258, 5.362], [1.251, 6.293, 5.363], [1.256, 3.776, 5.381], [6.274, 7.548, 6.132], [6.289, 5.011, 6.144], [6.3, 2.545, 6.153], [1.237, 0.005, 6.245], [3.806, 2.509, 6.271], [3.798, 5.05, 6.26], [3.806, 7.55, 6.285], [1.228, 5.036, 6.284], [1.246, 2.509, 6.284], [5.113, 2.471, 7.052], [5.102, 5.094, 7.044], [7.45, 0.006, 7.082], [5.105, -0.003, 7.143], [7.467, 5.008, 7.131], [7.493, 2.521, 7.147], [2.527, 0.0, 7.165], [2.532, 2.513, 7.2], [2.535, 5.012, 7.204], [7.122, 1.258, 7.906], [5.512, 6.256, 7.973], [5.463, 1.308, 7.938], [7.1, 6.276, 7.952], [2.426, 6.259, 7.986], [7.297, 3.764, 7.995], [2.633, 3.756, 8.07], [2.587, 1.284, 8.091], [5.125, 3.855, 8.773], [1.205, 7.497, 9.048], [4.24, 0.902, 9.839], [2.418, 2.758, 9.995], [0.421, 4.54, 9.888], [6.102, 6.355, 10.205], [3.207, 5.682, 10.345], [6.995, 1.806, 10.423], [5.068, 3.68, 11.534], [1.268, 7.404, 11.676], [4.263, 6.37, 12.994], [0.544, 2.586, 13.019], [7.094, 5.37, 12.884], [3.354, 1.629, 12.784], [2.374, 4.465, 12.906], [6.149, 0.66, 12.994], [1.357, 7.397, 14.26], [5.1, 3.614, 14.21], [3.217, 5.475, 15.59], [6.973, 1.755, 15.606], [0.376, 4.558, 15.727], [4.151, 0.758, 15.683], [2.261, 2.67, 15.471], [6.04, 6.47, 15.514], [1.276, 7.383, 16.937], [5.087, 3.611, 16.987], [4.04, 6.563, 18.207], [0.261, 2.759, 18.294], [6.836, 5.595, 18.413], [3.095, 1.854, 18.314], [2.092, 4.638, 18.176], [5.924, 0.854, 18.199]]}}], "run_times": ["structure search with the learned potential PET-MAD, 4 runs (101 to 220 atoms): 736 to 1,968 s each on 16 vCPUs (AMD EPYC).", "r²SCAN relaxation in our DFT code, 2 runs (164 to 220 atoms): 312 to 469 s each on 16 vCPUs (AMD EPYC).", "r²SCAN single point in our DFT code (164 atoms): 408 s on 16 vCPUs (AMD EPYC).", "r²SCAN single point in our DFT code (220 atoms): 142 s on 16 vCPUs (AMD EPYC)."]}